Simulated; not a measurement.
{"formula": "ThTe2Br2", "space_group": "C2/m", "property": "one free layer's structure and bands, and the energy to peel it off the crystal", "method": {"name": "r²SCAN+rVV10, with HSE06 for the gap that is marked so", "program": "dft", "known_error": "In our tests its exfoliation energies lay within the wide scatter of measurements for three crystals and 35% under the one measurement for a fourth, the gaps of 11 monolayers were on average a fifth narrower than tunnelling spectra give on a substrate (which itself narrows them), and the ionisation energies of three dichalcogenides were within 0.15 eV of the usual values on a substrate, so that with the narrow gaps their affinities came out 0.4 to 0.6 eV too large, while wide-gap BN's ionisation energy was 1.5 eV too small. Those tests were all without HSE06."}, "notes": ["Here k is in the reciprocal vectors of the layer's cell.", "The layer's other figures leave out spin–orbit coupling.", "The shortest contact between the crystal's layers is Te–Te.", "The layer was relaxed with about 14 Å of vacuum between its images, keeping its symmetry, and wasn't tested for distortions or unstable vibrations. Its cell is converged to about 0.3% by its stress, with any steps made between relaxations in fixed cells.", "The space group and the ground state are the bulk crystal's, as are the sizes of the errors in the later notes, though their warnings about the method hold for the layer too."], "caution": "Some of these results are doubtful; see the notes after them.", "structure": {"free_layer": {"layer_group_in_its_standard_setting": "c2/m11", "cell": {"a": 7.335, "b": 7.893, "gamma": 117.69}, "columns": ["element", "x", "y", "height_Å"], "atoms": [["Th", 0.1473, 0.2945, 0.0], ["Th", 0.8527, 0.7055, 0.0], ["Te", 0.0021, 0.0, -2.478], ["Te", 0.3094, 0.0, -0.929], ["Te", 0.6906, 0.0, 0.929], ["Te", 0.9979, 0.0, 2.478], ["Br", 0.474, 0.573, -1.709], ["Br", 0.9011, 0.427, -1.709], ["Br", 0.0989, 0.573, 1.709], ["Br", 0.526, 0.427, 1.709]], "relaxed_in": "r²SCAN+rVV10"}, "bulk_crystal": {"cell": {"a": 7.335, "b": 13.979, "c": 7.393, "beta": 111.51}, "sites": [["Th", "4g", 0, 0.148, 0], ["Te", "4i", 0.1388, 0, 0.3594], ["Te", "4i", 0.3589, 0, 0.1268], ["Br", "8j", 0.2171, 0.215, 0.7495]], "relaxed_in": "r²SCAN+rVV10", "starting_structure": "a calculated one, made by putting other elements into a structure from the Materials Project or the Crystallography Open Database and relaxing it with the learned potential PET-OMat"}}, "values": {"exfoliation_energy_meV_per_Å2": 15.0, "exfoliation_energy_meV_per_atom": 77, "layer_band_gap_eV": 1.67, "layer_gap_is_direct": null, "layer_least_direct_gap_eV": 1.74, "layer_least_direct_gap_at": "a point near k = (0.49, −0.24)", "layer_band_gap_hse06_eV": 2.18, "layer_band_gap_with_spin_orbit_eV": 1.57, "layer_ionisation_energy_eV": 5.78, "layer_electron_affinity_eV": 4.11, "layer_magnetic_order": "none", "layer_thickness_between_outermost_nuclei_Å": 4.96, "layer_strain_when_freed_percent": 0.0, "layer_spacing_in_the_crystal_Å": 6.88, "shortest_contact_between_layers_Å": 3.4}, "ground_state": {"method": "r²SCAN+rVV10", "program": "dft", "energy_above_hull_meV_per_atom": 14, "magnetic_order": "none"}, "notes_on_the_results": {"notes": ["The layer's gap comes out indirect, with its valence top at Γ and its conduction bottom at a point near k = (0.51, −0.25), but by under 0.1 eV, too little for the method to settle.", "In HSE06, by the DFT code, at the same positions and without spin–orbit coupling, the layer's gap is 2.18 eV, direct or nearly so. The crystal's gap in HSE06 is 0.79 eV.", "In the DFT code's r²SCAN+rVV10, the layer's gap is 1.57 eV with spin–orbit coupling and 1.67 eV without.", "The remaining notes are on the crystal's structure and ground state.", "In r²SCAN+rVV10, a gap as narrow as this crystal's is often half the real one, or less."]}, "run_times": {"this_property": ["r²SCAN+rVV10 single point, 9 runs (10 atoms, 150 k-points): 8 to 14 s each on 16 vCPUs, summing to 1.7 min.", "r²SCAN+rVV10 single point, 3 runs (10 atoms, cell with vacuum): from 11 s (9 k-points) to 17 s (25 k-points) on 4 vCPUs (Intel Xeon), summing to 42 s.", "r²SCAN+rVV10 relaxation in a fixed cell, 3 runs (10 atoms, 25 k-points, cell with vacuum, 5 steps): 17 to 31 s each on 16 vCPUs (Intel Xeon), summing to 69 s.", "r²SCAN+rVV10 single point with band energies, 4 runs (10 atoms, 9 k-points, cell with vacuum): from 16 s to 23 s (both of those: bands at 21 k-points) on 16 vCPUs, summing to 81 s.", "HSE06 single point with band energies, 2 runs (10 atoms, bands at 3 k-points): 35 s (48 k-points) and 46 s (9 k-points, cell with vacuum) on 32 vCPUs (Intel Xeon).", "r²SCAN+rVV10+SOC single point with band energies (10 atoms, 9 k-points, bands at 13 k-points, cell with vacuum): 35 s on 16 vCPUs (Intel Xeon).", "Together these used 2.0 vCPU-hours."]}}